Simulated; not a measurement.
{"formula": "Ca2In2O5", "space_group": "Pnma", "property": "electronic permittivity and Born charges", "method": {"name": "HSE06 perturbation theory, with the ions held, on the structure from r²SCAN", "program": "dft", "known_error": "In our tests of HSE06 on 19 crystals without moments, the electronic permittivity was typically 2% from the measured one, and at worst 35% too low."}, "notes": ["The indices and the reflectance, at normal incidence, hold well below the gap and above the vibrations, and the polarisability is by Clausius and Mossotti's relation. A single permittivity is a mean over directions, and the single index and the reflectance follow from the mean electronic permittivity. The principal indices are listed lowest first, and the birefringence is their spread.", "Tensors have x along a and y in the plane of a and b, and a Born tensor is that of the atom at its site's listed position, with a row for each direction of the field. An element's sites are numbered in the structure's order.", "The structure's stability wasn't tested in HSE06.", "The remaining notes are on the crystal's structure and ground state.", "The gap of an oxide of Zn, Cd, In or tetravalent Sn in r²SCAN is often half the real one."], "caution": "Some of these results are doubtful; see the notes after them.", "structure": {"cell": {"a": 5.847, "b": 15.05, "c": 5.807}, "sites": [["Ca", "8d", 0.0603, 0.1105, 0.4831], ["In", "4a", 0, 0, 0], ["In", "4c", 0.0748, 0.25, 0.9545], ["O", "4c", 0.4273, 0.25, 0.8801], ["O", "8d", 0.054, 0.6399, 0.8888], ["O", "8d", 0.1995, 0.5298, 0.3038]], "relaxed_in": "r²SCAN", "starting_structure": "a calculated one from the Materials Project"}, "values": {"electronic_permittivity": 3.65, "refractive_index": 1.91, "principal_refractive_indices": [1.895, 1.915, 1.922], "birefringence": 0.027, "reflectance_below_the_gap": 0.098, "electronic_polarisability_Å3_per_formula_unit": 14.3, "electronic_permittivity_tensor": [[3.69, 0, 0], [0, 3.67, 0], [0, 0, 3.59]], "born_charges_e": [{"site": "Ca", "mean": 2.36, "tensor": [[2.38, -0.13, -0.23], [0, 2.27, -0.16], [-0.03, 0.01, 2.42]]}, {"site": "In1", "mean": 3.29, "tensor": [[3.32, 0.01, 0.19], [-0.16, 3.2, 0.26], [-0.08, -0.35, 3.33]]}, {"site": "In2", "mean": 2.96, "tensor": [[2.99, 0, 0.19], [0, 3.18, 0], [-0.18, 0, 2.72]]}, {"site": "O1", "mean": -2.15, "tensor": [[-2.45, 0, 0.41], [0, -2.01, 0], [0.35, 0, -2.0]]}, {"site": "O2", "mean": -2.16, "tensor": [[-1.86, 0.08, -0.08], [0.18, -2.58, -0.16], [0, -0.2, -2.03]]}, {"site": "O3", "mean": -2.25, "tensor": [[-2.45, 0.05, -0.29], [0.06, -1.88, 0.03], [-0.28, 0.04, -2.41]]}]}, "ground_state": {"method": "r²SCAN", "program": "dft", "energy_above_hull_meV_per_atom": 70, "magnetic_order": "none"}, "notes_on_the_results": {"notes": ["Those differ slightly, which adds to the error of any difference between the runs, and can by itself fail a check.", "The field's k-mesh was a little too coarse. So HSE06's response is corrected by two thirds of the change that r²SCAN shows from that mesh to a converged one, since HSE06's electronic permittivity changed by about that share in our tests. Uncorrected, the mean electronic permittivity is 3.64.", "The remaining notes are on the crystal's structure and ground state.", "Learned potentials relaxed some other structures of this formula and put them higher, and DFT didn't calculate them, so one may still be lower."]}, "run_times": {"this_property": ["HSE06 single point (36 atoms, 12 k-points): 29 s on 16 vCPUs (AMD EPYC).", "HSE06 DFPT permittivity and Born charges with their ground state (36 atoms, 12 k-points): 23 min on 32 vCPUs (AMD EPYC).", "r²SCAN DFPT permittivity and Born charges with their ground state (36 atoms, 12 k-points): 3.1 min on 16 vCPUs (AMD EPYC).", "r²SCAN DFPT permittivity and Born charges with their ground state (36 atoms, 32 k-points, further k-points of its own for the field's response): 8.0 min on 4 vCPUs (Intel Xeon 6975P-C).", "Together these used 14 vCPU-hours."]}}